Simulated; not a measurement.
{"formula": "GaAl3P4", "space_group": "P-43m", "property": "a dopant's or impurity's charge states, levels and formation energy", "of": {"defect": "Er on Ga's site"}, "series": ["Guests on Ga's site in GaAl3P4 (P-43m)", "Er on Ga's site in different crystals"], "results": {"r²SCAN": {"method": {"name": "r²SCAN supercell at one k-point, searched from several starting structures in PBEsol, corrected for its size, and set against HSE06's band edges, with the energies of the states that are stable or nearly so from a larger supercell of 96 atoms, with the 4f electrons of Er held in the core, as many as Er³⁺ has", "program": "VASP 6.6.1 for the supercells and the alignment of the band edges, and our DFT code for the host's permittivities, gap in HSE06 and competing phases, with our own scripts for the search, the relaxations and the size correction", "known_error": "As it's run here, against 16 measured levels of s and p elements on a site (12 in Si or Ge), this method was 0.09 eV off on average, or 7% of the gap (34% at worst), where guessing mid-gap is 31% off. That passed our mark. It gave no value for 2 more. The tests of the method as it's run here weren't blind: the calculation, and our rules for which values count, were refined after results on those cases had been seen, though nothing was fitted to them. Any level at which the 4f shell of Er gains or loses an electron is missing, and so is any charge that needs one. Formation energies were checked only for 8 interstitial 3d metals in Si, and were 0.43 eV (16%) from measured ones on average, and mostly too low.", "formation_energies": "They are VASP's, all raised by 0.09 eV, which is our DFT code's difference from it on single points at a charge of 0, each with its own elements. That is because VASP's PAW files here are lighter."}, "values": {"host_band_gap_in_HSE06_eV": 2.31, "stable_charges": [0], "transition_levels": [], "formation_energy_with_fermi_level_at_valence_band_top_eV": {"+1": 2.55, "0": 2.1, "-1": 4.89}, "formation_energy_with_fermi_level_in_mid_gap_eV": 2.1, "growth_for_these_energies": {"favours_the_defect": "most", "chemical_potentials_from_elements_at_0_K_eV": {"Er": -2.61, "Ga": 0.0}, "in_equilibrium_with": ["solid GaP from the Materials Project", "solid ErP from the Materials Project"]}}, "bader_charges": {"method": "Bader's partition of r²SCAN's density in our DFT code, on VASP's structures and spins, in units of e. They are usually much smaller than formal charges.", "by_the_cell's_charge": {"0": {"guest": 1.77, "atom_that_it_replaces": 0.92, "nearest_neighbours": [{"element": "P", "count": 4, "mean_charge": -2.11, "in_the_perfect_crystal": -1.89}]}}}, "second_code": {"method": "Our DFT code repeated the stable states in r²SCAN as single points on VASP's structures and spins, with its own PAW files and its own energies of the elements. It then searched each for a lower electronic state, with the spin free and the atoms held. The structures, the band edges, any change in a larger supercell and any hydrogen-like estimate are taken from the first calculation, so those aren't checked.", "formation_energy_from_the_elements_in_mid_gap": {"VASP_eV": -0.59, "dft_eV": -0.5, "difference_as_percent": 14.6}, "search_by_charge": {"0": "It found no state more than 0.05 eV lower."}}}, "HSE06": {"method": {"name": "HSE06 supercell at one k-point, with the atoms relaxed from where r²SCAN left them after a search in PBEsol, and corrected for its size, with r²SCAN's changes of energy in a larger supercell of 96 atoms, with the 4f electrons of Er held in the core, as many as Er³⁺ has", "program": "Our DFT code, after the semilocal runs in VASP 6.6.1, with our own scripts for the search, the relaxations and the size correction", "known_error": "As it's run here, against 18 measured levels of s and p elements on a site (13 in Si or Ge), this method was 0.08 eV off on average, or 9% of the gap (36% at worst), and mostly too high, where guessing mid-gap is 32% off. That passed our mark. The tests of the method as it's run here weren't blind: the calculation, and our rules for which values count, were refined after results on those cases had been seen, though nothing was fitted to them. Any level at which the 4f shell of Er gains or loses an electron is missing, and so is any charge that needs one."}, "values": {"host_band_gap_eV": 2.31, "stable_charges": [0], "transition_levels": []}}, "DD-RSH-CAM": {"method": {"name": "DD-RSH-CAM supercell at one k-point, with the atoms relaxed from where r²SCAN left them after a search in PBEsol, and corrected for its size, with r²SCAN's changes of energy in a larger supercell of 96 atoms, with the 4f electrons of Er held in the core, as many as Er³⁺ has", "program": "Our DFT code, after the semilocal runs in VASP 6.6.1, with our own scripts for the search, the relaxations and the size correction", "known_error": "As it's run here, against 16 measured levels of s and p elements on a site (13 in Si or Ge), this method was 0.10 eV off on average, or 10% of the gap (42% at worst), and mostly too high, where guessing mid-gap is 31% off. That passed our mark. It gave no value for 2 more. The tests of the method as it's run here weren't blind: the calculation, and our rules for which values count, were refined after results on those cases had been seen, though nothing was fitted to them. Any level at which the 4f shell of Er gains or loses an electron is missing, and so is any charge that needs one."}, "values": {"host_band_gap_eV": 2.46, "stable_charges": [0], "transition_levels": []}}}, "agreement": "The functionals r²SCAN, HSE06 and DD-RSH-CAM agree that this defect stays neutral, with no donor or acceptor level. These results aren't independent: the hybrids start from r²SCAN's structures and spins, or from each other's, and try no other charge, and r²SCAN takes HSE06's band edges.", "formation_energy_from_the_elements_in_mid_gap": {"about": "The guest comes from its element at 0 K, and any atom that it replaces returns to its own, so no compound limits their chemical potentials. The Fermi level is in the middle of HSE06's gap, and each method has its own lowest charge there. The elements have r²SCAN's structures and magnetic orders in each method, but for weak moments and moves worth under 0.05 eV, and any change that r²SCAN found in a larger supercell is added in each. Unless it's noted otherwise, the r²SCAN and rev-vdW-DF2 values are VASP's, shifted by our DFT code's difference from it on single points in r²SCAN. The HSE06 value comes from the same code and supercells as its levels, with no dispersion forces. The rev-vdW-DF2 value comes from single points in VASP on r²SCAN's structures and spins, at each charge within 0.5 eV of the lowest in r²SCAN. HSE06's and rev-vdW-DF2's formation energies haven't been checked against measurements. The 4f electrons of Er are held in the core, in the metal too, which may move all these values alike by some tenths of an eV.", "r²SCAN": {"program": "VASP, shifted towards our DFT code", "charge": 0, "energy_eV": -0.5}, "HSE06": {"program": "our DFT code", "charge": 0, "energy_eV": -0.44, "by_charge_with_fermi_level_at_valence_band_top_eV": {"0": -0.44}}, "rev-vdW-DF2": {"program": "VASP, shifted towards our DFT code", "charge": 0, "energy_eV": -0.21}, "agreement": {"on_the_sign": "they agree", "spread_eV": 0.29, "spread_as_percent_of_the_mean_size": 76}}, "explaining_quantities": {"about": "These are for the first supercell, and the charges that came out stable, except those whose energy is only an estimate. Each functional relaxes from the last one's structure, and stops once it's predicted to gain under 8 meV more (16 in r²SCAN, after its first step), so distances may be a few hundredths of an Å off its own minimum, or still the last one's. One k-point can split bonds that should be equal, by as much as 6% for a soft centre in a narrow gap, and so a splitting of that size doesn't show a real distortion. A guest's move off its site may be false too. Orbitals are Kohn–Sham ones at the supercell's one k-point, which misses the band edges, and count from that functional's own valence-band top with no correction for the cell's charge, so they aren't transition levels. The nearest atoms needn't all be bonded.", "host_band_edges_on_r²SCAN's_structure_with_the_mean_potentials_aligned": {"r²SCAN": {"valence_band_top_eV": 0.0, "conduction_band_bottom_eV": 1.94}, "HSE06": {"valence_band_top_eV": -0.29, "conduction_band_bottom_eV": 2.02}}, "host_static_permittivity_in_r²SCAN_principal_values": [10.0, 10.0, 10.0], "r²SCAN": {"moments_and_shares": "within VASP's atomic spheres", "nearest_atoms_of_the_replaced_atom_Å": {"P": [2.37, 2.37, 2.37, 2.37]}, "by_charge": {"0": {"nearest_atoms_Å": {"P": [2.63, 2.63, 2.63, 2.63]}, "guest_off_its_site_Å": 0.02, "largest_move_of_a_host_atom_Å": 0.27, "the_cell's_moment_μB": 0, "highest_filled_orbital": {"eV": -0.4, "percent_on_the_guest": 19}, "lowest_empty_orbital": {"eV": 2.34, "percent_on_the_guest": 18}}}}, "HSE06": {"moments_and_shares": "Hirshfeld's and Voronoi's, in our DFT code", "nearest_atoms_of_the_replaced_atom_Å": {"P": [2.37, 2.37, 2.37, 2.37]}, "by_charge": {"0": {"no_atom_moved_in_this_functional": true, "nearest_atoms_Å": {"P": [2.63, 2.63, 2.63, 2.63]}, "guest_off_its_site_Å": 0.02, "largest_move_of_a_host_atom_Å": 0.27, "the_cell's_moment_μB": 0, "highest_filled_orbital": {"eV": -0.45, "percent_on_the_guest": 5}, "lowest_empty_orbital": {"eV": 2.74, "percent_on_the_guest": 4}}}}, "DD-RSH-CAM": {"moments_and_shares": "Hirshfeld's and Voronoi's, in our DFT code", "nearest_atoms_of_the_replaced_atom_Å": {"P": [2.38, 2.38, 2.38, 2.38]}, "by_charge": {"0": {"nearest_atoms_Å": {"P": [2.62, 2.62, 2.63, 2.63]}, "guest_off_its_site_Å": 0.03, "largest_move_of_a_host_atom_Å": 0.26, "the_cell's_moment_μB": 0, "highest_filled_orbital": {"eV": -0.44, "percent_on_the_guest": 6}, "lowest_empty_orbital": {"eV": 2.91, "percent_on_the_guest": 4}}}}}, "structure": {"host": {"relaxed_in": "r²SCAN", "relaxed_by": "our DFT code", "cell": {"a": 5.473}, "sites": [["Ga", "1a", 0, 0, 0], ["Al", "3c", 0, 0.5, 0.5], ["P", "4e", 0.2502, 0.2502, 0.2502]], "starting_structure": "an ordered model of a disordered alloy, made by putting other elements into a structure from the Materials Project or the Crystallography Open Database and relaxing it with the learned potential PET-OMat"}, "defect_in_r²SCAN": {"supercell_vectors_Å": [[-5.473, -5.473, 5.473], [-5.473, 5.473, 5.473], [-5.473, 0.0, -10.945]], "the_16_nearest_atoms_from_the_guest_by_charge_Å": {"0": [["P", 1.53, 1.5, 1.52], ["P", -1.52, 1.5, -1.53], ["P", 1.51, -1.55, -1.51], ["P", -1.51, -1.55, 1.5], ["Al", -2.77, -0.03, 2.75], ["Al", 0.01, 2.77, 2.78], ["Al", 2.78, -0.03, -2.77], ["Al", -2.78, 2.77, -0.02], ["Al", -0.01, 2.77, -2.79], ["Al", 2.79, 2.77, 0.01], ["Al", 2.79, -0.02, 2.78], ["Al", -2.78, -0.02, -2.8], ["Al", 0.0, -2.81, 2.78], ["Al", -2.78, -2.81, -0.01], ["Al", 2.78, -2.81, -0.01], ["Al", 0.0, -2.81, -2.79]]}}}, "notes": {"on all the methods": ["Charges from +2 to −2 were calculated, in a supercell of 48 atoms whose images lie 9.5 Å apart. There, at one mean-value k-point, away from Γ, VASP relaxed 29 defect structures with PBEsol, and then, with r²SCAN, the best at each charge that the defect held. A relaxation stops, often at its first step in the second functional, once it is predicted to gain under 4 meV more in the first or 8 meV in the second (16 after its first step), and that gain is counted. One that runs out of steps may have up to 50 meV left. The size correction (after Kumagai and Oba) uses a static permittivity of 10.0. Of the structures in PBEsol, 12 began from random distortions, at charges of +1, 0 and −1. Where PBEsol left other forms near the best there, the lowest few were relaxed in r²SCAN too. That stage found no clearly lower state that is counted.", "The 4f electrons of Er are held in the core, so any band edge, level or trapping that they would bring is left out.", "An electron that might trap itself beside it wasn't sought.", "Only the nearest neighbours are listed, so longer bonds may be left out.", "Every value leaves out spin–orbit coupling, which in r²SCAN narrows the host's gap by 0.02 eV (1%).", "The host was relaxed with its symmetry kept. On a coarser k-mesh that both codes took, VASP's gap with the supercell's PAW files differs from our DFT code's in HSE06 by +0.003 eV (+0.1%), and in DD-RSH-CAM by +0.009 eV (+0.4%).", "DD-RSH-CAM's share of exact exchange comes from the electronic permittivity in r²SCAN, and wasn't made self-consistent. Fitted to the screening in the random-phase approximation on r²SCAN's bands, its inverse range is 1.24 Å⁻¹.", "The search can still miss a lower structure. In 91 settled defects of a random sample, twelve further random starting structures at each charge that they held lowered the least energy at some Fermi level by over 0.1 eV in 11, in r²SCAN's first supercell. The median of those falls was 0.4 eV (17% of the gap), and the largest 1.9 eV. Counting unstable charges too, 27 of 424 states fell by over 0.1 eV. This record's values include no such further random structures.", "To scale any error here, 0.1 eV is 4.3% of this crystal's gap in HSE06. The tests and other runs of ours that the methods' notes cite mostly used earlier builds of the programs."], "on r²SCAN": ["Aligned by the mean electrostatic potential, HSE06's valence-band top lies 0.29 eV below r²SCAN's, and its conduction-band bottom 0.08 eV above r²SCAN's, whose gap is 1.94 eV with the supercell's settings. Unless it is said below, a deep level stays put while those edges move, so its depth changes by that edge's shift.", "With r²SCAN, VASP also relaxed the states that are stable or nearly so in a larger supercell, of 96 atoms whose images lie 13.4 Å apart, and corrected them likewise. That changed their energies by +0.03 eV at 0. The results include those changes, while the structures are the first cell's. Any other charge takes the change of the nearest one that was repeated. Counting from the valence-band top, the first cell alone gave no level in the gap.", "The defect is neutral at every Fermi level, with no level in the gap. No positive state was found to be stable in the gap (though the crossing (+1/0) lies only 0.44 eV inside the valence band). No negative state was found to be stable in the gap (though the crossing (0/−1) lies only 0.48 eV inside the conduction band).", "At a charge of 0, it has 4 P at 2.63 Å, where Ga had 4 P at 2.37 Å.", "These energies put the crystal 3 meV per atom above its competing phases of other formulas, which is within the functional's error, so it is taken as level with them, which narrows the chemical potentials' range or fixes them.", "With the Fermi level at the valence-band top, the formation energy is 3.34 eV at a charge of +2 and 7.92 eV at −2. By these runs those charges are never stable, and in a larger cell the defect may not keep them.", "At a charge of +1 and −1, where it isn't stable, the last carriers may be the band's own, which only so small a cell holds near the defect.", "The chemical potentials rest on energies at 0 K in r²SCAN, by our DFT code, of the elements, the host and any competing phases, each relaxed within its symmetry and searched for lower magnetic states in small cells. Those phases were picked from lists of known and predicted crystals by earlier calculations and learned potentials' estimates, so one may have been missed. Unmeasured cells that seem to be only the host with a little of the guest weren't counted.", "The formation energy depends only on the difference between the two chemical potentials, and other pairs may give the same.", "In our DFT code's runs too the 4f electrons of Er were held in the core, which can put a potential that is counted from the metal some tenths of an eV off."], "on HSE06": ["Our DFT code then relaxed the perfect cell and five of the defect's structures in HSE06, on the same lattice. The perfect cell's atoms hardly moved. The valence-band top and the gap of 2.31 eV are HSE06's by our DFT code for the crystal's own cell, whose atoms were relaxed likewise, but on a k-mesh and with its symmetry kept. That hardly changed the gap.", "At each structure's end our DFT code searched for a lower electronic state, with the net spin free. The atoms were held in that search, so it can miss a state that is lower only once they have moved. For the states that count it found none more than 0.03 eV lower.", "With r²SCAN, VASP also relaxed the states that are stable or nearly so in a larger supercell, of 96 atoms whose images lie 13.4 Å apart, and corrected them likewise. That changed their energies by +0.03 eV at 0. HSE06 wasn't run in that cell, and its energies at those charges are given the same changes. Any other charge takes the change of the nearest one that was repeated.", "The defect is neutral at every Fermi level, with no level found in the gap. No positive state was found to be stable in the gap (though the crossing (+1/0) lies only 0.32 eV inside the valence band). No negative state was found to be stable in the gap.", "Counting from the valence-band top, the study from r²SCAN's energies, in the same gap, has no level in the gap.", "At a charge of 0, it has 4 P at 2.63 Å, where Ga had 4 P at 2.37 Å.", "In HSE06 some of the charge is in a band at a charge of −1 and −2, so those are left out.", "The defect's own relaxation in HSE06 gained 0.01 eV at +2, 0.04 eV at +1 and 0.00 eV at 0."], "on DD-RSH-CAM": ["Our DFT code then relaxed the perfect cell and five of the defect's structures in DD-RSH-CAM, on the same lattice. The perfect cell's atoms moved by up to 0.01 Å, which gained 0.01 eV, and the defect's structures were given the same moves beforehand. The valence-band top and the gap of 2.46 eV are DD-RSH-CAM's by our DFT code for the crystal's own cell, whose atoms were relaxed likewise, but on a k-mesh and with its symmetry kept. That widened the gap by 0.01 eV. DD-RSH-CAM's share of exact exchange falls from 100% at short range to 13% at long range, which is the inverse of the crystal's electronic permittivity, and is half way between at 0.4 Å.", "At each structure's end our DFT code searched for a lower electronic state, with the net spin free. The atoms were held in that search, so it can miss a state that is lower only once they have moved. For the states that count it found none more than 0.03 eV lower.", "With r²SCAN, VASP also relaxed the states that are stable or nearly so in a larger supercell, of 96 atoms whose images lie 13.4 Å apart, and corrected them likewise. That changed their energies by +0.03 eV at 0. DD-RSH-CAM wasn't run in that cell, and its energies at those charges are given the same changes. Any other charge takes the change of the nearest one that was repeated.", "The defect is neutral at every Fermi level, with no level found in the gap. No positive state was found to be stable in the gap (though the crossing (+1/0) lies only 0.18 eV inside the valence band). No negative state was found to be stable in the gap.", "Counting from the valence-band top, the study from r²SCAN's energies, in HSE06's gap of 2.3 eV, has no level in the gap.", "At a charge of 0, it has 4 P at 2.63 Å, where Ga had 4 P at 2.38 Å.", "In DD-RSH-CAM some of the charge is in a band at a charge of −1 and −2, so those are left out.", "The defect's own relaxation in DD-RSH-CAM gained 0.02 eV at +2, 0.04 eV at +1 and 0.00 eV at 0."]}, "run_times": ["HSE06 single point, with a search for lower states, in our DFT code (48 atoms): 94 s on 8 vCPUs (AMD EPYC).", "HSE06 relaxation, with a search for lower states, in our DFT code, 6 runs (48 atoms): 35 to 440 s each on 8 vCPUs (AMD EPYC, Intel Xeon).", "HSE06 band edges of the host in our DFT code, 2 runs (8 atoms): 5 to 7 s each on 16 vCPUs (AMD EPYC).", "HSE06 relaxation of the host's own cell in our DFT code (8 atoms): 13 s on 8 vCPUs (AMD EPYC).", "DD-RSH-CAM single point, with a search for lower states, in our DFT code (48 atoms): 131 s on 8 vCPUs (AMD EPYC).", "DD-RSH-CAM relaxation, with a search for lower states, in our DFT code, 6 runs (48 atoms): 70 to 2,749 s each on 8 vCPUs (AMD EPYC, Intel Xeon).", "DD-RSH-CAM band edges of the host in our DFT code, 2 runs (8 atoms): 6 to 8 s each on 16 vCPUs (AMD EPYC).", "DD-RSH-CAM relaxation of the host's own cell in our DFT code (8 atoms): 17 s on 8 vCPUs (AMD EPYC).", "HSE06 single point of a reference in our DFT code, 2 runs (2 to 4 atoms): 21 to 39 s each on 8 vCPUs (AMD EPYC).", "r²SCAN single point, with a search for lower states, in our DFT code, 2 runs (48 atoms): 29 to 31 s each on 8 vCPUs (AMD EPYC).", "r²SCAN single point of a reference in our DFT code, 2 runs (2 to 4 atoms): 4 to 5 s each on 8 vCPUs (AMD EPYC)."]}